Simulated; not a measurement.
{"subject": "A step of wet etching: the Sn–O bond of Sn(OH)₃–OSi(OH)₃, attacked in water by OH⁻, with 3 further water molecules", "context": "The cluster is a free molecule that stands for one site of a silicate of Sn, with no lattice to hold it. A metal starts with at most four neighbours here, fewer than it has in many solids, and so may react far more easily than its film. Its levels include its uptake of water, which is taken to be fast, so they aren't like for like with a nonmetal's. It can take up only the case's own few waters, which it shares with any second metal, so it may still have too few. The etchant is met in TMAH, KOH and ammonia baths. Clusters and etchants are crossed systematically, so this needn't be a workable etch, and one step's rate isn't a film's etch rate.", "cluster_smiles": "O[Si](O)(O)[O:2][Sn:1]([OH])([OH])[OH]", "etchant_smiles": "[OH-:3]", "numbered_atoms": "1 is the centre, 2 leaves it, and 3 or an atom like it attacks. Protons on N, O, S and halogens are free to move, so the names are of the starting forms.", "total_charge": -1, "method": {"search": "A learned potential (OrbMol-v2), with a correction for the solvent that we fitted to DFT, searched at random for the complexes, intermediates and saddles, with protons passing directly or by way of the other molecules. It kept only paths on which the named etchant breaks the named bond, though a water may bind the centre too, and which leave the cluster's other bonds whole. So an attack by another of the molecules, on another bond or on a capping group may be faster. It also left out structures with a further bridge to a metal, which can be much lower. Most of that search ran on a quicker network that we taught to copy the potential, which then refined the lowest. A second search tried more of the waters on each metal, and other ways of sharing them and their protons, at the minima and saddles of the likelier paths, and a third did so again at those that then seemed to decide the barrier. DFT converged those that seemed clearly lower, and ωB97M-V chose among them. B3LYP-D4 binds each of a metal's ligands about 10 kJ/mol more weakly than ωB97M-V. That, and its liking for H₃O⁺, were then allowed for in choosing those forms, the paths and the side wells. All structures are closed shells, so no path by way of radicals, or of the solid's own electrons and holes, was searched.", "structures_and_vibrations": "B3LYP-D4 in PySCF, in a C-PCM continuum of water with SMD's radii (but at least 2 Å for metals), then converged the lowest candidates, followed each saddle downhill to both its ends by relaxations in short steps, and gave the vibrations, by differences of its forces. Its basis is def2-SVP on H to F, and def2-TZVP on heavier atoms without the main groups' f functions, with diffuse functions on N, chalcogens and halogens. Every structure, vibration and energy here is from DFT or beyond. ", "energies": "Final energies are single points by PySCF, in the def2-TZVPD basis with density fitting, in SMD's continuum of water at 25 °C, with SMD18's radii for Br and I and at least 2 Å for each metal. Elements past Kr have def2's scalar-relativistic core potentials, and there is no other relativity, no spin–orbit coupling and no counterpoise correction. The second continuum is C-PCM, with 1.2 times the van der Waals radii (1.32 Å for H, and at least 2.4 Å for metals) and no surface tensions. The values in a vacuum are on the same structures. There most ions with two or more negative charges don't bind their last electrons, which only the basis holds in. CCSD(T) is a composite estimate of its basis limit in a vacuum, with ωB97M-V's solvation energy added: Hartree–Fock in quadruple zeta, MP2's correlation extrapolated from triple and quadruple zeta (both by PySCF), and Psi4's DLPNO-CCSD(T) less its local MP2 in triple zeta, with its normal cut-offs, but for a tight one on pairs and looser ones on triples. The bases are jun-cc-pV(n+d)Z for H, B to F and Al to Cl, cc-pwCVnZ for the d block, and aug-cc-pwCVnZ less its highest diffuse shell for the heavier p block, with core potentials from Cu on. The d block's outer cores and the heavier p block's d shells are correlated, and other cores are frozen. On 14 small reactions of ours, the local approximation was 0.014 eV (0.6% of their mean size) from canonical CCSD(T) on average, and at most 0.04 eV (3%), and bound every complex a little too weakly.", "charges_and_bond_orders": "Charges, Wiberg's bond orders (both in intrinsic atomic orbitals) and frontier levels are ωB97M-V's in SMD. Atoms are numbered by their lines in that point's own structure, and angles are in degrees.", "free_energies": "A free energy adds to each method's energy the zero-point and thermal terms of a rigid rotor and harmonic oscillator, with Grimme's free-rotor entropy for soft modes, at 1 mol/L. Each state is the lowest arrangement that was found for it, with no symmetry number or entropy of conformers, so values are for one bond. Changes of conformer and of hydrogen bonds, the moves of protons away from an intermediate's centre or within the reactants' and products' complexes, and a metal's uptake of water are all taken to be fast.", "barriers_and_rates": "The barrier is the largest rise in free energy along the path, from the separate reactants, their complex, or any intermediate that is reached before that rise's top. B3LYP-D4, with estimated thermal terms, judges which minima off the path are so reached. But where such a minimum seemed deep enough to raise the barrier, and its way in lay within about 30 kJ/mol of that top, ωB97M-V at 25 °C settles it for all methods. Every method's barrier is along the path that is lowest by ωB97M-V, which needn't be its own lowest. Rates are Eyring's, with no tunnelling or recrossing. The continuum is that of pure water at 25 °C at every temperature, which is a rough stand-in for a hot or concentrated bath, and its own entropy is counted in the energy. Bringing molecules together costs a gas's entropy here, so a barrier from the separate reactants probably grows too fast with temperature, by roughly 15 kJ/mol in 100 K, and these rates give no reliable activation energy."}, "known_errors": "These calculations missed their check against measurements, in every method. On 31 measured rates of molecules in water, ωB97M-V's barriers are 13 kJ/mol (17%) off on average, which is over a hundredfold in rate. It orders 49 of 53 clearly different pairs of molecules' rates rightly, but its differences are about as far off as the measured ones are large. Against 19 etch rates of Si, Ge and their compounds, each taken as one site's barrier, it's 27 kJ/mol (30%) off, and orders only 16 of 21 clear pairs rightly, so it doesn't predict selectivities. Its 22 activation energies are 30 kJ/mol (51%) too low on average. No molecule tested an oxidation, fluoride's attack on Si, or any bond of Si or Ge but Si–O, and nothing tested HfO₂, ZrO₂, a low-k film or any III–V compound but AlN. For metals, ωB97M-V's barriers are 15 kJ/mol (29%) too low on average for eight exchanges on dissolved Al and Ga. Against nine etch rates of metals' oxides they are 44 (54%) too low, and order only 8 of 14 clear pairs rightly. Water's own path also runs in such a bath, so a barrier above water's doesn't mean that this etchant slows the step. In our own tests, three new searches in place of the one, with an earlier and less thorough way of following them up, moved 102 barriers by 4 kJ/mol (6%) on average, 13 of them by over 10, and by at most 26. Converging and vibrating the structures again in a triple-zeta basis on every atom moved 21 smaller cases' barriers by 1.2 kJ/mol (1.4%) on average, and by at most 4. The forces leave out the grid's response. Adding it, on a finer grid, moved 34 structures' free energies by 0.3 kJ/mol on average (0.4% of a typical barrier), and by at most 3.", "separate_reactants": {"about": "The zero of every level is the cluster alone at 1 mol/L, and the etchant together with its waters at 1 mol/L, each in the continuum. Its metal has taken up no more water there, so the other levels include any that it then binds.", "cluster": {"centre": "Sn6", "centre's_charge": 2.06, "centre's_neighbours": [{"atoms": "Sn6–O5", "group": "O(Si), which leaves", "length_ang": 1.978, "bond_order": 0.63, "charge": -1.03, "hydrogen_bonds_accepted": 0}, {"atoms": "Sn6–O7", "group": "OH", "length_ang": 1.991, "bond_order": 0.67, "charge": -0.89, "hydrogen_bonds_accepted": 1, "angle_from_the_leaving_atom": 98}, {"atoms": "Sn6–O8", "group": "OH", "length_ang": 1.969, "bond_order": 0.74, "charge": -0.9, "hydrogen_bonds_accepted": 0, "angle_from_the_leaving_atom": 113}, {"atoms": "Sn6–O9", "group": "OH", "length_ang": 1.967, "bond_order": 0.74, "charge": -0.9, "hydrogen_bonds_accepted": 0, "angle_from_the_leaving_atom": 111}], "highest_filled_eV": -11.236, "lowest_empty_eV": -0.272}, "etchant_with_its_waters": {"molecules": "OH⁻ + 3 H₂O", "highest_filled_eV": -9.85}}, "mechanism": "hydrolysis, in which the metal's uptake of water isn't counted as a step of its own", "lowest_path_found": [{"point": "the reactants' complex", "molecules": "SiSnH₉O₉⁻ + 2 H₂O", "free_energy_at_25_C_kJ_per_mol": {"ωB97M-V": -103.1, "PBE0-D3(BJ)": -89.1, "r²SCAN-D4": -108.3, "LC-ωPBE-D3(BJ)": -92.8, "ωB97M-V in C-PCM": -117.5}, "energy_without_thermal_terms_by_ωB97M-V_kJ_per_mol": -190.0, "centre": "Sn6", "centre's_charge": 1.94, "centre's_neighbours": [{"atoms": "Sn6–O5", "group": "O(Si), which leaves", "length_ang": 2.063, "bond_order": 0.49, "charge": -1.07, "hydrogen_bonds_accepted": 0}, {"atoms": "Sn6–O7", "group": "OH", "length_ang": 2.066, "bond_order": 0.52, "charge": -0.91, "hydrogen_bonds_accepted": 1, "angle_from_the_leaving_atom": 89}, {"atoms": "Sn6–O8", "group": "OH", "length_ang": 2.08, "bond_order": 0.5, "charge": -0.93, "hydrogen_bonds_accepted": 1, "angle_from_the_leaving_atom": 93}, {"atoms": "Sn6–O9", "group": "OH", "length_ang": 2.05, "bond_order": 0.56, "charge": -0.98, "hydrogen_bonds_accepted": 0, "angle_from_the_leaving_atom": 92}, {"atoms": "Sn6–O10", "group": "OH", "length_ang": 2.049, "bond_order": 0.57, "charge": -0.98, "hydrogen_bonds_accepted": 0, "angle_from_the_leaving_atom": 167}, {"atoms": "Sn6–O12", "group": "OH₂", "length_ang": 2.276, "bond_order": 0.28, "charge": -0.73, "hydrogen_bonds_accepted": 0, "angle_from_the_leaving_atom": 82}]}, {"point": "held point 1", "what": "No lower saddle was found for this part, in which Sn6–O5 breaks. In its place this is the structure relaxed with O5–Sn6 held apart, from which DFT falls to the bonded side when it's let go.", "force_left_on_that_bond_eV_per_ang": 0.06, "free_energy_at_25_C_kJ_per_mol": {"ωB97M-V": -64.7, "PBE0-D3(BJ)": -59.8, "r²SCAN-D4": -74.6, "LC-ωPBE-D3(BJ)": -55.6, "ωB97M-V in C-PCM": -80.1}, "energy_without_thermal_terms_by_ωB97M-V_kJ_per_mol": -156.0, "centre": "Sn6", "centre's_charge": 1.95, "centre's_neighbours": [{"atoms": "Sn6–O5", "group": "OH(Si), which leaves", "length_ang": 3.648, "bond_order": 0, "charge": -0.92, "hydrogen_bonds_accepted": 1}, {"atoms": "Sn6–O7", "group": "OH", "length_ang": 2.006, "bond_order": 0.65, "charge": -0.95, "hydrogen_bonds_accepted": 0, "angle_from_the_leaving_atom": 160}, {"atoms": "Sn6–O8", "group": "OH", "length_ang": 2.041, "bond_order": 0.57, "charge": -0.91, "hydrogen_bonds_accepted": 1, "angle_from_the_leaving_atom": 87}, {"atoms": "Sn6–O9", "group": "OH", "length_ang": 2.063, "bond_order": 0.54, "charge": -0.92, "hydrogen_bonds_accepted": 1, "angle_from_the_leaving_atom": 87}, {"atoms": "Sn6–O10", "group": "OH", "length_ang": 2.082, "bond_order": 0.52, "charge": -0.92, "hydrogen_bonds_accepted": 1, "angle_from_the_leaving_atom": 79}, {"atoms": "Sn6–O13", "group": "OH", "length_ang": 2.023, "bond_order": 0.62, "charge": -0.97, "hydrogen_bonds_accepted": 0, "angle_from_the_leaving_atom": 52}]}, {"point": "the products' complex", "molecules": "SnH₇O₆⁻ + SiH₄O₄ + H₂O", "free_energy_at_25_C_kJ_per_mol": {"ωB97M-V": -88.0, "PBE0-D3(BJ)": -76.6, "r²SCAN-D4": -96.2, "LC-ωPBE-D3(BJ)": -77.8, "ωB97M-V in C-PCM": -103.6}, "energy_without_thermal_terms_by_ωB97M-V_kJ_per_mol": -175.3, "centre": "Sn6", "centre's_charge": 1.93, "centre's_neighbours": [{"atoms": "Sn6–O5", "group": "OH(Si), which leaves", "length_ang": 4.061, "bond_order": 0, "charge": -0.97, "hydrogen_bonds_accepted": 0}, {"atoms": "Sn6–O8", "group": "OH", "length_ang": 2.05, "bond_order": 0.57, "charge": -0.98, "hydrogen_bonds_accepted": 0}, {"atoms": "Sn6–O9", "group": "OH", "length_ang": 2.049, "bond_order": 0.57, "charge": -0.98, "hydrogen_bonds_accepted": 0}, {"atoms": "Sn6–O10", "group": "OH", "length_ang": 2.087, "bond_order": 0.49, "charge": -0.87, "hydrogen_bonds_accepted": 2}, {"atoms": "Sn6–O11", "group": "OH", "length_ang": 2.065, "bond_order": 0.52, "charge": -0.91, "hydrogen_bonds_accepted": 1}, {"atoms": "Sn6–O12", "group": "OH", "length_ang": 2.063, "bond_order": 0.53, "charge": -0.91, "hydrogen_bonds_accepted": 1}, {"atoms": "Sn6–O13", "group": "OH₂", "length_ang": 2.326, "bond_order": 0.26, "charge": -0.73, "hydrogen_bonds_accepted": 0}]}], "barrier": {"at_25_C_kJ_per_mol": {"ωB97M-V": 38.4, "PBE0-D3(BJ)": 29.3, "r²SCAN-D4": 33.8, "LC-ωPBE-D3(BJ)": 37.2, "ωB97M-V in C-PCM": 37.4}, "range_over_the_methods_kJ_per_mol": 9.1, "that_range_as_percent_of_ωB97M-V's_barrier": 24, "by_ωB97M-V_it_runs": "from the reactants' complex to held point 1", "its_parts_by_ωB97M-V_kJ_per_mol": {"energy_in_a_vacuum": 0.4, "the_continuum": 33.6, "zero_point_energy": 0.8, "thermal_enthalpy": -4.1, "minus_T_times_entropy": 7.7}, "the_same_rise_by_the_structures'_B3LYP-D4_kJ_per_mol": 33.2}, "rates": [{"celsius": 25, "barrier_by_ωB97M-V_kJ_per_mol": 38.4, "log10_of_the_rate_per_second_with_1_mol_per_L_of_etchant": {"ωB97M-V": 6.1, "PBE0-D3(BJ)": 7.7, "r²SCAN-D4": 6.9, "LC-ωPBE-D3(BJ)": 6.3, "ωB97M-V in C-PCM": 6.2}}, {"celsius": 80, "barrier_by_ωB97M-V_kJ_per_mol": 39.9, "log10_of_the_rate_per_second_with_1_mol_per_L_of_etchant": {"ωB97M-V": 7.0, "PBE0-D3(BJ)": 8.3, "r²SCAN-D4": 7.7, "LC-ωPBE-D3(BJ)": 7.1, "ωB97M-V in C-PCM": 7.1}}], "net_reaction": {"about": "That bond's reaction with the neutral reagent, between separate molecules in the continuum with no explicit water, each at 1 mol/L but for water, which is pure. Against eight measured equilibria, ωB97M-V's net reactions are 28 kJ/mol (109%) too favourable for the four in which HF replaces a borate's OH, and 6 (47%) off on average for the rest.", "smiles": "O + O[Si](O)(O)[O][Sn]([OH])([OH])[OH] >> O[Si](O)(O)O + [OH][Sn]([OH])([OH])[OH]", "free_energy_at_25_C_kJ_per_mol": {"ωB97M-V": -6.4, "PBE0-D3(BJ)": -5.8, "r²SCAN-D4": -7.1, "LC-ωPBE-D3(BJ)": -4.6, "CCSD(T)": -5.3, "ωB97M-V in C-PCM": -5.3}, "energy_without_thermal_terms_by_ωB97M-V_kJ_per_mol": 20.4}, "starts_in_the_search": 12831, "doubts": ["Some of these results are doubtful; see the notes after them."], "series": ["M(OH)₃–OSi(OH)₃, in which what changes is the element M", "Sn(OH)₃–OSi(OH)₃ with each etchant"], "structures_ang": {"the separate cluster": ["O 0.504 0.751 -1.901", "Si 0.842 1.477 -0.471", "O 2.439 1.799 -0.317", "O 0.208 2.984 -0.417", "O 0.300 0.541 0.753", "Sn -0.671 -1.180 0.846", "O -0.505 -1.707 -1.067", "O -2.489 -0.993 1.578", "O 0.161 -2.402 2.144", "H 0.115 -0.151 -1.858", "H 3.061 1.056 -0.338", "H -0.752 3.082 -0.500", "H -1.252 -2.238 -1.394", "H -3.032 -0.382 1.050", "H 1.071 -2.635 1.892"], "the reactants' complex": ["O -1.744 1.797 1.660", "Si -1.425 0.187 1.743", "O -2.635 -0.697 1.062", "O -1.469 -0.175 3.355", "O -0.005 -0.142 1.056", "Sn 1.225 0.961 -0.179", "O -0.232 0.856 -1.640", "O 0.420 2.774 0.448", "O 2.735 0.937 1.208", "O 2.531 1.657 -1.596", "O -1.955 -1.098 -1.545", "O 1.912 -1.117 -0.801", "O -0.002 -2.922 -1.092", "H -0.993 2.307 1.238", "H -2.520 -0.872 0.095", "H -1.499 -1.112 3.597", "H 0.125 1.097 -2.508", "H 1.009 3.195 1.094", "H 2.395 0.591 2.047", "H 3.400 1.822 -1.197", "H -2.557 -1.094 -2.304", "H -1.318 -0.324 -1.671", "H 1.188 -1.810 -0.904", "H 2.400 -1.105 -1.641", "H -0.192 -3.354 -0.245", "H -0.795 -2.358 -1.280"], "held point 1": ["O -0.647 2.725 0.790", "Si -0.524 2.280 -0.777", "O -1.106 3.514 -1.693", "O 1.006 2.120 -1.306", "O -1.367 0.898 -1.050", "Sn 1.140 -1.648 -0.320", "O 2.328 -3.250 -0.542", "O 1.549 -0.587 1.374", "O -0.309 -2.619 0.780", "O 2.302 -0.203 -1.268", "O -0.511 0.714 2.539", "O -2.241 -0.748 0.917", "O -0.183 -1.607 -1.850", "H -0.578 2.012 1.488", "H -1.981 3.864 -1.467", "H 1.483 1.238 -1.277", "H 3.146 -3.011 -1.007", "H 2.251 0.060 1.196", "H -0.013 -2.767 1.692", "H 2.396 -0.417 -2.210", "H -1.273 0.213 2.179", "H 0.272 0.226 2.166", "H -1.618 -1.529 0.870", "H -3.140 -1.109 0.919", "H -0.625 -0.734 -1.837", "H -1.755 0.368 -0.306"], "the products' complex": ["O -1.788 -4.302 0.325", "Si -1.191 -2.798 0.062", "O -1.882 -2.325 -1.341", "O -1.623 -1.821 1.305", "O 0.439 -2.875 -0.058", "Sn 0.325 1.107 -0.849", "O 0.858 1.259 2.881", "O 1.747 1.523 -2.266", "O -0.736 2.832 -1.152", "O -0.800 0.657 0.849", "O 1.499 -0.475 -0.229", "O -0.941 0.024 -2.065", "O 1.615 2.406 0.586", "H -1.489 -4.784 1.110", "H 2.564 2.332 0.393", "H -1.334 -0.868 1.193", "H 0.432 1.840 3.529", "H 1.508 2.332 -2.743", "H -0.314 3.568 -0.683", "H -1.572 1.244 0.883", "H 2.309 -0.509 -0.760", "H 0.132 0.967 2.267", "H -0.590 -0.014 -2.968", "H -1.555 -1.433 -1.673", "H 1.491 2.092 1.525", "H 0.898 -1.981 -0.124"]}, "notes_on_the_results": {"doubts": ["The highest point of the climb is held point 1, and no saddle, so the barrier is only a rough one."]}, "run_times": ["search by a learned potential (OrbMol-v2) plus a model of solvation (26 atoms): 724 s on 32 vCPUs (AMD EPYC).", "convergence of saddles, with the descents to their ends, by B3LYP-D4 in C-PCM water, in PySCF (26 atoms): 967 s on 8 vCPUs (Intel Xeon).", "relaxation of the lowest candidates by B3LYP-D4 in C-PCM water, in PySCF, 4 runs (15 to 26 atoms): 231 to 504 s each on 8 vCPUs (AMD EPYC).", "search by a learned potential (OrbMol-v2) plus a model of solvation, 6 runs (11 to 26 atoms): 147 to 1,069 s each on 16 vCPUs (AMD EPYC, Intel Xeon).", "vibrations by B3LYP-D4 in C-PCM water, in PySCF, 4 runs (26 atoms): 561 to 696 s each on 32 vCPUs (AMD EPYC, Intel Xeon).", "def2-TZVPD single points in PySCF, in four functionals in SMD water, and in ωB97M-V also in C-PCM and a vacuum, 4 runs (26 atoms): 501 to 740 s each on 8 vCPUs (AMD EPYC).", "vibrations by B3LYP-D4 in C-PCM water, in PySCF (15 atoms): 227 s on 16 vCPUs (AMD EPYC).", "relaxation of the lowest candidates by B3LYP-D4 in C-PCM water, in PySCF, 4 runs (3 to 11 atoms): 17 to 108 s each on 4 vCPUs (AMD EPYC).", "vibrations by B3LYP-D4 in C-PCM water, in PySCF, 4 runs (3 to 11 atoms): 7 to 149 s each on 4 vCPUs (AMD EPYC, Intel Xeon).", "search by a learned potential (OrbMol-v2) plus a model of solvation, 3 runs (3 to 9 atoms): 10 to 208 s each on 4 vCPUs (AMD EPYC).", "def2-TZVPD single points in PySCF, in four functionals in SMD water, and in ωB97M-V also in C-PCM and a vacuum, 5 runs (3 to 15 atoms): 18 to 347 s each on 4 vCPUs (AMD EPYC, Intel Xeon)."]}